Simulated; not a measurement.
{"formula": "WPd2Pt3", "space_group": "Cmmm", "property": "electric field gradients and quadrupole couplings", "method": {"name": "r²SCAN", "program": "our DFT code", "known_error": "These runs use's own PAW data, which differ from the ground state's."}, "notes": ["The gradients are for atoms at rest. Vzz is the tensor's principal value of largest size. A coupling is the size of eQVzz/h, for the isotope's tabulated quadrupole moment Q (Stone, IAEA, INDC(NDS)-0833, 2021). A site's number counts its element's sites in the structure's order.", "Spin–orbit coupling is left out, which can move the gradients at and beside W and Pt. In our tests it moved some heavy elements' by next to nothing, and Bi's in Bi₂Se₃ by over half."], "caution": "Some of these results are doubtful; see the notes after them.", "values": {"sites": {"W": {"Vzz_1e21_V_per_m2": -2.39, "asymmetry": 0.51}, "Pd": {"Vzz_1e21_V_per_m2": -4.82, "asymmetry": 0.6, "isotope": "105Pd", "quadrupole_coupling_size_MHz": 76.9, "highest_NQR_line_MHz": 21.7}, "Pt1": {"Vzz_1e21_V_per_m2": -10.2, "asymmetry": 0.54, "Vzz_axis": "along b"}, "Pt2": {"Vzz_1e21_V_per_m2": -5.23, "asymmetry": 0.32, "Vzz_axis": "along a"}}}, "structure": {"cell": {"a": 3.936, "b": 11.665, "c": 3.945}, "sites": [["W", "2a", 0, 0, 0], ["Pd", "4i", 0, 0.3402, 0], ["Pt", "2c", 0.5, 0, 0.5], ["Pt", "4j", 0, 0.1629, 0.5]], "relaxed_in": "r²SCAN", "starting_structure": "a calculated one from the Alexandria database"}, "ground_state": {"method": "r²SCAN", "program": "our DFT code", "energy_above_hull_meV_per_atom": 26, "magnetic_order": "none"}, "notes_on_the_results": {"notes": ["By Löwdin's projections in our DFT code, Pt1's d orbitals hold 8.91 electrons, and dxy + dx²−y² − (dxz + dyz)/2 − dz² is −0.11, with z along the axis of Vzz; Pt2's d orbitals hold 8.93 electrons, and dxy + dx²−y² − (dxz + dyz)/2 − dz² is −0.04, with z along the axis of Vzz. These counts move charge from anions to cations, so they compare only between sites with like neighbours, and to about 0.03 electron. A positive imbalance makes Vzz more positive, but uneven p orbitals, which aren't counted, often outweigh it.", "The gradient at Pd, Pt1 and Pt2 is what is left of large parts that cancel. In our repeats of gradients over 0.3 × 10²¹ V/m² that passed our other checks, our DFT code's and VASP's sizes differed by over a quarter at 3 of 36 sites of Pd.", "At W and Pd, a coarser mesh of k-points may change the gradient by up to a quarter, or by 0.04 × 10²¹ V/m² where it is small.", "We haven't compared a gradient at W, Pt1 and Pt2 with measurement, so the known error doesn't cover it."]}, "run_times": {"this_property": ["Our DFT code, r²SCAN single point with electric field gradients (6 atoms, 4,200 k-points): 2.4 min on 4 vCPUs (Intel Xeon).", "Our DFT code, r²SCAN single point with electric field gradients on a coarser k-mesh as a check (6 atoms, 2,112 k-points): 27 s on 4 vCPUs (Intel Xeon).", "Our DFT code, r²SCAN single point (6 atoms, 972 k-points): 30 s on 4 vCPUs (AMD EPYC).", "Together these used 13 vCPU-minutes."]}}